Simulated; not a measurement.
{"formula": "PrSbO4", "space_group": "P2_1/c", "property": "effective masses", "method": {"name": "r²SCAN without spin–orbit coupling or phonons, as the bare bands' conductivity masses, averaged over each edge's carriers at 300 K", "program": "Our DFT code and BoltzTraP2 26.3.1"}, "notes": ["A carrier's mass is the harmonic mean over directions.", "The distance to the next band is the least at one k-point, among the states within 0.1 eV of the edge.", "Real 4f levels, which are left out, can lie within the gap, and then take the place of a band edge.", "Coordinates of k are in the reciprocal axes of the conventional cell.", "The remaining notes are on the crystal's structure and ground state.", "Pr is calculated as trivalent, with its 4f electrons held in the core, so their moment and levels are left out. Its PAW file is pslibrary's, regenerated with an added f projector that was set by agreement with VASP.", "Pr's filled 4f level can really lie above the anions' bands, and narrow the gap greatly.", "The gap in r²SCAN is usually too narrow, unless a real 4f level lies inside it.", "The ground state's values with spin–orbit coupling are our DFT code's without it, plus the changes that VASP finds in r²SCAN, since our DFT code can't add it with our PAW files that hold 4f electrons in the core."], "caution": "Some of these results are doubtful; see the notes after them.", "values": {"electron_mass_mₑ": 0.58, "electron_masses_by_direction_mₑ": {"along b": 0.48, "at 4° from the normal to the ab plane": 0.55, "at 4° from a": 0.75}, "electron_density_of_states_mass_mₑ": 0.56, "effective_density_of_conduction_states_at_300_K_per_cm3": 1e+19, "conduction_bottom_at": "Γ", "distance_to_the_next_conduction_band_eV": 1.65, "hole_mass_mₑ": 5.5, "hole_masses_by_direction_mₑ": {"at 14° from [101]": 4.2, "along b": 5.2, "at 15° from [10−1]": 8.4}, "hole_density_of_states_mass_mₑ": 7.8, "effective_density_of_valence_states_at_300_K_per_cm3": 5.4e+20, "valence_top_at": "near k = (0.19, 0, −0.28)", "distance_to_the_next_valence_band_eV": 0.0}, "structure": {"cell": {"a": 7.696, "b": 5.564, "c": 7.724, "beta": 100.81}, "sites": [["Pr", "4e", 0.1532, 0.2262, 0.4014], ["Sb", "4e", 0.3361, 0.7322, 0.1999], ["O", "4e", 0.1212, 0.5246, 0.1735], ["O", "4e", 0.1721, 0.5052, 0.6321], ["O", "4e", 0.333, 0.6472, 0.9467], ["O", "4e", 0.4412, 0.0872, 0.7936]], "relaxed_in": "r²SCAN", "starting_structure": "a calculated one from the Materials Project"}, "ground_state": {"method": "r²SCAN", "program": "our DFT code", "energy_above_hull_meV_per_atom": 0, "magnetic_order_without_4f_moments": "none"}, "notes_on_the_results": {"notes": ["The remaining notes are on the crystal's structure and ground state.", "Only estimates put some other structures of this formula higher, so one may still be lower. They rest partly on a stored DFT result in our DFT code's r²SCAN+rVV10, shifted by a fit to the scale of our DFT code's r²SCAN, and partly on a structure that a learned potential relaxed, and DFT didn't."], "on_the_method": {"known_error": "We have no test on bands as narrow as its holes', whose masses depend strongly on the functional, and whose real carriers often hop as small polarons."}}, "run_times": {"this_property": ["Our DFT code, r²SCAN single point with band energies, 5 runs (24 atoms, 32 k-points): from 14 s (bands at 55 k-points) to 31 s (bands at 320 k-points) on 16 vCPUs (AMD EPYC), summing to 1.9 min.", "Our DFT code, r²SCAN single point with band energies (24 atoms, 32 k-points, bands at 1 k-point): 11 s on 4 vCPUs (AMD EPYC).", "BoltzTraP2, band interpolation and Boltzmann transport (24 atoms, 10 bands, 555 irreducible k-points): 6 s on 4 vCPUs (AMD EPYC).", "Together these used 31 vCPU-minutes."]}}